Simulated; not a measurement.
{"material": "amorphous SiO₂/largely crystalline HfO₂ with an oxide layer of 75% Ba and 25% Gd", "family": "dipole layers between amorphous silica and largely crystalline hafnia", "design": {"dopant": "Gd", "codopant": "Ba", "share": 75}, "added_cations_1e14_per_cm2": {"Ba": 5.44, "Gd": 1.81}, "method": "Learned potentials made this structure. NEP89 quenched the two films, and PET-MAD relaxed them, and then, with every mass set to 25 u, melted the middle of the stack at 5000 K, held it at 3200 K for 4.5 ps, cooled it to 1400 K in 9 ps and then to 100 K, and relaxed it. r²SCAN in VASP at 420 eV (PAW, Γ point, dipole correction) then relaxed it for up to 12 steps, towards 0.12 eV/Å. Atoms tagged 0 stayed where the potentials put them, and those tagged 2 moved as one body. A threshold shift is the vacuum step of a blank, which is the same stack with a layer of HfO₂, less this stack's. The learned potential is poor for open 4f shells, so it melted Y in place of Gd, and only the DFT relaxation tells the two apart. There Gd is trivalent, with its 4f electrons held in the core, so their levels are left out of the gap. Our DFT code has no PAW file of Eu, Gd or Yb with 4f in the core, so VASP calculated these cells. The undoped ones are our DFT code's.", "check_against_measurements": "This method missed its check: for six elements, differences between mean shifts were 0.32 V off, where 0.25 was allowed and predicting no change gives 0.44. That supports a large change's direction, and not its size. The other quantities are unchecked. No measured shift was compared for Ba. Measured with Gd alone, in other stacks: about −0.35 V from a cap of unknown dose, though +0.11 V without the gate's silicon overlayer (Caraveo-Frescas et al., Applied Physics Letters, 2012).", "limits": "There is no silicon channel, gate metal or fixed charge, and the layer was put at the interface by hand. The potentials have no explicit long-range electrostatics. PET-MAD's energies favour large dipoles more than r²SCAN's do, so it probably exaggerates differences between layers. The slab's free faces can set its gap. The melt's height is fixed by an assumed volume for each oxide, which the added thickness mostly repeats.", "note": "This is one small glass. Its step scatters from glass to glass by 0.6 to 1.2 V, depending on the layer, so only the mean of many is a prediction. A state's shares are of its weight inside VASP's PAW spheres, and another division would give other shares.", "zero_of_the_shifts": "The blank only adds HfO₂ to HfO₂, which should shift nothing, yet its vacuum step lies 0.26 ± 0.05 V from that of the stack with no layer, for an unknown cause. So the zero of these shifts is unsure by about that much, and those from the blank were mostly more negative than the measured ones.", "threshold_shift_of_all_cells_V": {"mean": -1.005, "standard_error": 0.079, "cells": 126, "mean_from_the_stack_with_no_layer": -0.74}, "r2SCAN": {"vacuum_step_hafnia_less_silica_eV": -1.278, "slab_gap_eV": 3.787, "highest_filled_state_shares": {"O": 0.93, "Si": 0.0, "Hf": 0.06, "Ba": 0.0, "Gd": 0.01}, "lowest_empty_state_shares": {"O": 0.17, "Si": 0.0, "Hf": 0.83, "Ba": 0.0, "Gd": 0.0}, "threshold_shift_V": -0.183, "largest_force_left_eV_per_angstrom": 0.338, "dopants": {"Ba": {"effective_coordination_number": 5.31, "oxygen_bond_angstrom": 2.715, "share_of_its_oxygens_on_Si": 0.56, "share_of_its_oxygens_on_Hf": 0.44}, "Gd": {"effective_coordination_number": 6.02, "oxygen_bond_angstrom": 2.327, "share_of_its_oxygens_on_Si": 0.38, "share_of_its_oxygens_on_Hf": 0.69}}, "Si_O_Si_bridges": 43, "oxygens_on_one_Si": 10, "O_O_bonds": 0}, "structure_from_the_learned_potentials": {"cell_angstrom": [10.5, 10.5, 30.0], "elements": "O Si O O O O O O O O O O O Si Si Si O O Si Si O O O O Si Si O Si Si O Si O Si O O O O Si O Si Si O O O Si O O O O O Si O O O O O O O Si O Si O Si O O Si Si Si Si O O O Hf O O Hf Hf O O O O O O O O O O O O Hf O O O Hf O Hf O O O O O O Hf O Hf O O Hf Hf Hf O O Hf O O O Hf Hf O O O O Hf O Hf Hf O Hf O Hf O Hf O O Hf Hf O O O Hf O O O Hf Ba O O O Ba Gd Ba Ba O Gd O Ba O Ba O O O", "tags": "01100111000100001100110111110001100100111000001010010110000111100011001111121122222111212221111211212221112211212222112211212122112221122211121211111111111111111", "positions_angstrom": [[9.02, 7.674, 6.28], [8.788, 7.444, 12.4], [3.551, 9.804, 13.592], [6.569, 7.898, 8.889], [5.704, 0.952, 7.931], [3.316, 7.659, 10.7], [7.298, 1.851, 11.618], [2.554, 1.563, 10.119], [7.184, 9.766, 6.342], [5.627, 4.313, 5.714], [6.888, 3.154, 7.598], [3.207, 3.823, 11.386], [9.786, 10.264, 6.239], [10.114, 6.482, 6.618], [3.222, 9.884, 6.56], [6.782, 3.162, 5.97], [0.692, 6.749, 15.439], [3.836, 6.045, 12.652], [4.653, 4.762, 6.979], [9.652, 3.538, 6.254], [5.904, 3.747, 12.734], [0.739, 7.056, 10.705], [3.261, 10.345, 8.112], [5.782, 2.984, 9.928], [4.501, 6.95, 11.48], [0.171, 5.627, 11.326], [1.703, 9.466, 9.983], [10.391, 8.054, 15.025], [9.175, 4.836, 8.876], [6.327, 1.685, 5.479], [5.993, 0.391, 6.407], [8.689, 10.356, 12.659], [1.939, 7.819, 9.927], [0.166, 2.249, 6.113], [3.303, 5.57, 6.555], [9.334, 5.94, 12.181], [5.41, 5.811, 7.945], [2.508, 6.942, 6.972], [9.317, 1.888, 18.248], [5.92, 2.715, 11.537], [7.777, 8.785, 9.635], [2.224, 7.022, 8.564], [3.272, 8.268, 6.479], [9.987, 6.098, 8.21], [8.67, 9.215, 6.77], [1.891, 0.118, 5.938], [7.136, 10.063, 10.398], [4.352, 3.371, 7.816], [6.174, 10.404, 12.956], [10.084, 5.055, 5.807], [0.534, 0.724, 6.642], [10.105, 4.578, 10.203], [1.067, 7.062, 6.26], [2.205, 1.774, 12.754], [5.243, 8.17, 12.186], [8.748, 9.251, 8.392], [8.274, 3.358, 5.398], [9.363, 3.619, 7.837], [5.638, 2.512, 8.404], [4.624, 1.692, 11.77], [7.385, 0.272, 11.842], [5.553, 6.139, 10.558], [2.832, 4.713, 12.728], [4.597, 10.316, 5.839], [0.81, 0.624, 8.271], [6.348, 6.304, 9.145], [3.086, 2.214, 11.523], [5.023, 9.256, 13.361], [2.168, 0.381, 9.161], [7.698, 5.417, 9.14], [9.974, 8.117, 13.393], [1.29, 5.128, 12.358], [9.305, 5.721, 20.643], [6.678, 9.361, 17.991], [7.547, 0.656, 15.888], [2.036, 0.669, 24.169], [2.133, 0.602, 20.666], [10.421, 0.617, 20.599], [3.785, 7.068, 24.601], [3.784, 9.875, 24.542], [7.283, 9.877, 24.549], [7.286, 1.818, 24.6], [3.785, 4.626, 24.547], [5.48, 6.929, 18.959], [7.26, 8.599, 20.991], [9.345, 9.535, 18.32], [9.025, 4.672, 22.593], [5.593, 1.239, 18.696], [9.034, 7.394, 22.785], [9.034, 0.672, 24.172], [5.534, 9.92, 22.588], [3.995, 8.224, 20.955], [0.139, 3.463, 21.021], [5.342, 2.442, 20.25], [2.162, 9.627, 19.394], [2.035, 5.92, 24.174], [5.244, 4.306, 19.223], [8.956, 8.21, 15.857], [9.024, 9.921, 22.587], [4.154, 0.776, 20.762], [7.283, 4.628, 24.555], [5.534, 4.672, 22.592], [5.536, 0.671, 24.173], [9.037, 4.369, 19.218], [5.335, 6.332, 20.808], [3.373, 5.847, 20.394], [3.785, 1.816, 24.599], [0.286, 3.257, 23.073], [2.002, 4.109, 20.251], [2.113, 7.628, 20.095], [2.033, 4.668, 22.591], [7.814, 0.543, 19.998], [3.787, 8.506, 23.07], [2.036, 2.142, 22.782], [5.535, 7.393, 22.788], [2.032, 9.917, 22.586], [3.905, 5.689, 18.157], [9.158, 2.177, 20.188], [0.283, 9.876, 24.539], [0.286, 7.068, 24.599], [3.712, 3.332, 21.055], [2.346, 4.409, 18.287], [0.286, 8.505, 23.069], [7.242, 2.931, 20.895], [7.285, 3.262, 23.076], [9.113, 9.422, 20.343], [7.286, 7.07, 24.602], [3.786, 3.257, 23.073], [0.333, 8.421, 21.002], [7.444, 1.071, 17.773], [0.287, 1.817, 24.598], [9.034, 5.922, 24.177], [5.537, 2.144, 22.787], [8.962, 7.294, 19.402], [8.074, 8.018, 17.724], [5.536, 5.921, 24.177], [9.035, 2.145, 22.785], [0.284, 4.626, 24.544], [1.873, 2.144, 19.515], [7.142, 4.76, 18.52], [7.224, 5.665, 20.587], [2.035, 7.391, 22.784], [4.428, 5.846, 16.332], [7.285, 8.511, 23.073], [3.131, 7.993, 15.703], [7.663, 6.07, 17.139], [7.084, 3.104, 17.507], [2.548, 7.224, 18.191], [0.209, 5.005, 17.116], [7.69, 9.537, 14.536], [4.363, 2.004, 14.482], [6.184, 5.652, 14.485], [0.763, 9.401, 15.242], [5.598, 9.701, 19.969], [0.795, 5.912, 20.157], [0.98, 10.179, 12.646], [5.593, 8.702, 14.781], [0.739, 0.43, 17.493], [3.083, 4.084, 14.152], [8.578, 8.012, 10.847], [7.521, 7.515, 13.328]]}, "structure_after_r2SCAN": {"cell_angstrom": [10.5, 10.5, 30.0], "elements": "O Si O O O O O O O O O O O Si Si Si O O Si Si O O O O Si Si O Si Si O Si O Si O O O O Si O Si Si O O O Si O O O O O Si O O O O O O O Si O Si O Si O O Si Si Si Si O O O Hf O O Hf Hf O O O O O O O O O O O O Hf O O O Hf O Hf O O O O O O Hf O Hf O O Hf Hf Hf O O Hf O O O Hf Hf O O O O Hf O Hf Hf O Hf O Hf O Hf O O Hf Hf O O O Hf O O O Hf Ba O O O Ba Gd Ba Ba O Gd O Ba O Ba O O O", "tags": "01100111000100001100110111110001100100111000001010010110000111100011001111121122222111212221111211212221112211212222112211212122112221122211121211111111111111111", "positions_angstrom": [[9.02, 7.674, 6.28], [8.847, 7.402, 12.305], [3.596, 9.998, 13.7], [6.569, 7.898, 8.889], [5.704, 0.952, 7.931], [3.355, 7.694, 10.679], [7.366, 1.755, 11.65], [2.586, 1.556, 10.121], [7.184, 9.766, 6.342], [5.627, 4.313, 5.714], [6.888, 3.154, 7.598], [3.275, 3.788, 11.432], [9.786, 10.264, 6.239], [10.114, 6.482, 6.618], [3.222, 9.884, 6.56], [6.782, 3.162, 5.97], [0.822, 6.286, 15.255], [3.755, 6.034, 12.603], [4.653, 4.762, 6.979], [9.652, 3.538, 6.254], [5.983, 3.65, 12.757], [0.767, 7.008, 10.691], [3.261, 10.345, 8.112], [5.822, 2.924, 9.943], [4.507, 6.979, 11.517], [0.166, 5.582, 11.267], [1.702, 9.459, 9.98], [10.646, 7.667, 14.834], [9.175, 4.836, 8.876], [6.327, 1.685, 5.479], [5.993, 0.391, 6.407], [8.74, 10.14, 12.663], [1.956, 7.814, 9.935], [0.166, 2.249, 6.113], [3.303, 5.57, 6.555], [9.282, 5.842, 12.08], [5.41, 5.811, 7.945], [2.508, 6.942, 6.972], [10.168, 1.311, 18.094], [5.984, 2.613, 11.548], [7.782, 8.771, 9.627], [2.224, 7.022, 8.564], [3.272, 8.268, 6.479], [9.987, 6.098, 8.21], [8.67, 9.215, 6.77], [1.891, 0.118, 5.938], [7.127, 9.992, 10.457], [4.352, 3.371, 7.816], [6.242, 10.373, 13.05], [10.084, 5.055, 5.807], [0.534, 0.724, 6.642], [10.126, 4.52, 10.156], [1.067, 7.062, 6.26], [2.223, 1.827, 12.777], [5.143, 8.177, 12.35], [8.748, 9.251, 8.392], [8.274, 3.358, 5.398], [9.363, 3.619, 7.837], [5.638, 2.512, 8.404], [4.657, 1.632, 11.779], [7.432, 0.169, 11.916], [5.576, 6.195, 10.584], [2.777, 4.705, 12.702], [4.597, 10.316, 5.839], [0.81, 0.624, 8.271], [6.348, 6.304, 9.145], [3.131, 2.174, 11.536], [5.012, 9.332, 13.49], [2.168, 0.381, 9.161], [7.698, 5.417, 9.14], [10.16, 7.892, 13.229], [1.245, 5.036, 12.296], [10.158, 5.342, 20.536], [7.404, 8.865, 17.705], [8.31, 0.496, 15.759], [2.866, -0.027, 23.952], [2.961, -0.004, 20.491], [11.25, -0.04, 20.38], [4.615, 6.372, 24.384], [4.614, 9.179, 24.324], [8.113, 9.181, 24.332], [8.116, 1.122, 24.382], [4.615, 3.93, 24.329], [6.467, 6.194, 18.722], [8.132, 7.989, 20.776], [10.123, 8.803, 18.124], [9.855, 3.976, 22.376], [6.383, 0.69, 18.578], [9.864, 6.698, 22.568], [9.864, -0.024, 23.954], [6.364, 9.224, 22.37], [4.842, 7.498, 20.734], [1.095, 2.67, 20.828], [6.174, 1.857, 20.113], [2.948, 8.93, 19.318], [2.865, 5.224, 23.956], [6.104, 3.762, 19.194], [9.201, 7.824, 15.631], [9.854, 9.225, 22.37], [4.958, 0.148, 20.616], [8.113, 3.932, 24.338], [6.364, 3.976, 22.375], [6.366, -0.026, 23.956], [9.862, 3.791, 19.242], [6.142, 5.638, 20.618], [4.172, 5.182, 20.113], [4.615, 1.12, 24.382], [1.116, 2.56, 22.856], [2.84, 3.421, 19.971], [2.934, 6.922, 19.866], [2.863, 3.972, 22.374], [8.657, -0.049, 19.791], [4.617, 7.81, 22.853], [2.866, 1.445, 22.564], [6.365, 6.697, 22.571], [2.862, 9.22, 22.369], [4.759, 5.028, 17.91], [9.992, 1.629, 20.025], [1.113, 9.18, 24.322], [1.116, 6.372, 24.382], [4.498, 2.676, 20.857], [3.238, 3.743, 17.992], [1.116, 7.809, 22.852], [8.073, 2.299, 20.74], [8.115, 2.565, 22.859], [9.931, 8.864, 20.138], [8.116, 6.374, 24.384], [4.616, 2.561, 22.856], [1.041, 7.579, 20.784], [8.229, 0.663, 17.65], [1.117, 1.121, 24.381], [9.864, 5.226, 23.959], [6.367, 1.448, 22.57], [9.677, 6.556, 19.112], [8.722, 7.436, 17.544], [6.366, 5.225, 23.96], [9.865, 1.449, 22.568], [1.114, 3.93, 24.327], [2.761, 1.454, 19.223], [8.018, 4.324, 18.52], [8.065, 5.112, 20.577], [2.865, 6.694, 22.566], [5.287, 5.004, 16.059], [8.115, 7.814, 22.856], [3.482, 6.933, 15.21], [8.548, 5.435, 16.94], [7.912, 2.645, 17.568], [3.405, 6.548, 17.938], [0.853, 4.493, 17.038], [7.73, 9.281, 14.637], [4.366, 2.233, 14.526], [7.357, 5.092, 14.465], [1.146, 8.9, 15.094], [6.403, 9.103, 19.788], [1.622, 5.195, 19.87], [1.083, 10.12, 12.76], [5.578, 8.719, 14.885], [1.54, -0.286, 17.346], [2.935, 4.245, 14.208], [8.63, 7.95, 10.763], [7.584, 7.401, 13.254]]}, "run_times": ["melt and quench of 2 cells with the learned potential PET-MAD, 64 runs (161 atoms): 1,948 to 7,378 s each on 4 vCPUs (AMD EPYC, Intel Xeon).", "r²SCAN relaxation in VASP, 126 runs (161 atoms): 1,208 to 7,001 s each on 16 vCPUs (AMD EPYC, Intel Xeon).", "HSE06 single point in VASP, 4 runs (161 atoms): 1,937 to 2,268 s each on 16 vCPUs (AMD EPYC)."]}